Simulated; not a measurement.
{"formula": "ScFe2P2", "space_group": "I4/mmm", "property": "relaxed structure and formation energy", "method": {"name": "r²SCAN", "program": "dft", "known_error": "On compounds other than oxides and halides in our tests, it missed measured formation enthalpies by 0.06 eV per atom and volumes by 1.6% on average. Its competing phases and elements may have used any of our builds. Put on one zero, their energies agreed within 0.13 meV per atom in nine of ten, but about one magnetic run in fifty ended in another state."}, "notes": ["A learned potential took the relaxation's first steps, and DFT finished it. No distortion of lower symmetry was looked for, except any that an order of spins or orbitals brings, so the crystal may be unstable against one.", "The hull is built from a list of measured and predicted phases of these elements, in the same method. Most of those were relaxed by a learned potential and then loosely by DFT, which in a few left the potential's cell as it was.", "In our tests the cohesive energies of 22 transition metals missed by 0.4 eV per atom on average, and a compound carries its elements' errors in proportion.", "The states at the Fermi level are averaged over about 0.1 eV.", "Our list of phases has no other structure of this formula, so none was compared.", "r²SCAN puts the magnetic metals Cr, Fe and Co too low in energy beside many of their compounds, so one that has been made can seem unstable, most of all where that element is among its competing phases. In our tests, the formation energies of CoSb, Co₂P, Zr₂Co, HfCo₂, FeGe, FeSi and Cr₃Si lay about 0.1 to 0.2 eV per atom above measured ones, but those of Pt's alloys with Cr or Fe (CrPt₃, FePt, FePt₃ and Fe₃Pt) lay about as far below."], "structure": {"cell": {"a": 3.73, "c": 9.069}, "sites": [["Sc", "2a", 0, 0, 0], ["Fe", "4d", 0, 0.5, 0.25], ["P", "4e", 0, 0, 0.3723]], "relaxed_in": "r²SCAN", "before_relaxation": {"source": "a calculated one from the Open Quantum Materials Database", "space_group": "I4/mmm", "cell": {"a": 3.749, "c": 9.099}, "sites": [["Sc", "2a", 0, 0, 0], ["Fe", "4d", 0, 0.5, 0.25], ["P", "4e", 0, 0, 0.3735]]}}, "values": {"formation_energy_eV_per_atom": -0.848, "energy_above_hull_meV_per_atom": 25, "cohesive_energy_eV_per_atom": 4.87, "band_gap_eV": 0.0, "states_at_fermi_level_per_eV_per_atom": 0.46, "unenhanced_sommerfeld_coefficient_mJ_per_K2_per_mol_of_atoms": 1.07, "density_g_per_cm3": 5.75, "volume_Å3_per_atom": 12.62, "magnetic_order": "none", "dimensions_of_bonding": 3, "is_polar": false, "nearest_neighbours_Å": {"Fe–P": 2.17, "Sc–P": 2.88}, "neighbours": {"Sc": "8 P at 2.88 Å and 8 Fe at 2.94 Å [2 more P at 3.38 Å]", "Fe": "4 P at 2.17 Å, 4 Fe at 2.64 Å and 4 Sc at 2.94 Å [FeP₄ tetrahedron, angles 105 to 119°]", "P": "4 Fe at 2.17 Å, 1 P at 2.32 Å and 4 Sc at 2.88 Å"}, "shortest_distances_of_other_pairs_Å": {"Sc–Sc": 3.73}, "lowest_mixture_of_other_formulas": [{"formula": "Fe3P", "space_group": "I-4", "share_of_atoms": 0.4, "formation_energy_eV_per_atom": -0.264, "structure_is_from": "the Materials Project"}, {"formula": "ScP", "space_group": "Fm-3m", "share_of_atoms": 0.4, "formation_energy_eV_per_atom": -1.693, "structure_is_from": "the Materials Project"}, {"formula": "FeP", "space_group": "Pnma", "share_of_atoms": 0.2, "formation_energy_eV_per_atom": -0.45, "structure_is_from": "the Materials Project"}], "energy_above_that_mixture_meV_per_atom": 25}, "notes_on_the_results": {"notes": ["Through its 8 P, Sc shares faces with 4 Sc, edges with 4 Sc and 8 Fe, and corners with 16 Fe. Through its 4 P, Fe shares edges with 4 Sc and 4 Fe, and corners with 8 Sc and 4 Fe (Fe–P–Fe 119°).", "The formation energy is relative to hcp Sc (ferromagnetic in r²SCAN, unlike the real metal; the moments lower that metal by about 40 meV per Sc atom), ferromagnetic bcc Fe and black P (measured enthalpies usually start from red P or else from white P, which lies higher).", "The relaxed crystal is itself among the listed phases, one from OQMD.", "No lower state came from starting with parallel or opposed spins."]}, "run_times": {"relaxation_and_ground_state": ["The learned potential PET-OMat, first guess at the structure, which DFT may not use (5 atoms): 8 s on 4 vCPUs (Intel Xeon).", "r²SCAN single point, 17 runs: from 5 s (5 atoms, 576 k-points, light settings) to 22 s (10 atoms, 256 k-points, spin-polarised, light settings) on 4 vCPUs (AMD EPYC), summing to 3.3 min.", "r²SCAN single point, 2 runs (spin-polarised, light settings): 8 s (10 atoms, 256 k-points) and 13 s (20 atoms, 144 k-points) on 16 vCPUs.", "r²SCAN relaxation (5 atoms, 576 k-points, 7 steps): 10 s on 4 vCPUs (AMD EPYC).", "r²SCAN relaxation, 2 runs (10 atoms, 256 k-points, spin-polarised, 9 steps): 14 to 17 s each on 16 vCPUs (AMD EPYC).", "r²SCAN single point with band energies (5 atoms, 864 k-points, bands at 278 k-points): 11 s on 4 vCPUs (AMD EPYC).", "Together these used 29 vCPU-minutes."]}}